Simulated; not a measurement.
{"formula": "HgSe", "space_group": "F-43m", "property": "relaxed structure and ground state", "method": {"name": "revPBE+D3", "program": "dft", "in_general": "The crystal is relaxed with density functional theory in a plane-wave PAW code, using revPBE+D3, with spin. That is revPBE, a GGA functional, with the D3(BJ) correction for dispersion forces. DFT starts from a learned potential's guess (PET-MAD or PET-OMat) where that lies near the starting structure, and from the starting structure too where the guess goes far. A few collinear magnetic orders are tried wherever a moment survives, and the relaxation keeps the starting symmetry unless such an order lowers it. All this is at 0 K, for perfectly ordered crystals, without zero-point energy, spin–orbit coupling or a Hubbard U."}, "values": {"volume_Å3_per_atom": 29.06, "density_g_per_cm3": 7.99, "formation_energy_eV_per_atom": -0.125, "band_gap_eV": 0.0, "magnetic_order": "none"}, "structure": {"cell": {"a": 6.149}, "sites": [["Hg", "4a", 0, 0, 0], ["Se", "4c", 0.25, 0.25, 0.25]], "relaxed_in": "revPBE+D3", "starting_structure": "a measured one from the Crystallography Open Database", "before_relaxation": {"space_group": "F-43m", "cell": {"a": 6.072}, "sites": [["Hg", "4a", 0, 0, 0], ["Se", "4c", 0.25, 0.25, 0.25]]}}, "measured": ["Measured at an unlisted temperature: a = 6.084 Å (Earley, American Mineralogist 35, 337, 1950; COD 9000047). The relaxed volume is 3.2% larger.", "The calculation began from the structure of COD 1538962 (Inorganic Materials (USSR) 25, 198, 1989)."], "notes_on_the_results": {"notes": ["Relaxed HgSe: space group F-43m, 2 atoms in the primitive cell, 29.06 Å³ per atom, 7.99 g/cm³", "Neighbours: Hg has 4 Se at 2.66 Å [HgSe₄ tetrahedron]. Se has 4 Hg at 2.66 Å.", "Formation energy: −0.125 eV per atom, from bcc Hg (space group Im-3m; revPBE+D3 puts this form 12 meV per atom lower than α-Hg) and trigonal Se (space group P3_121).", "Magnetism: no moments. No lower state came from starting with parallel spins.", "Band gap (revPBE+D3): none, or under 0.05 eV, as the valence and conduction bands touch or nearly do. The density of states at the Fermi level, averaged over about 0.1 eV, is under 0.02 per eV per atom."]}, "run_times": {"this_calculation": ["revPBE+D3 single point, 4 runs (2 atoms): from 2 s (6×6×6 k-mesh, spin-polarised) to 8 s (1,024 k-points, spin-polarised, light settings) on 4 vCPUs (Intel Xeon), summing to 21 s.", "revPBE+D3 relaxation, 2 runs (2 atoms, 4 steps): 11 s (12×12×12 k-mesh) and 17 s (15×15×15 k-mesh) on 4 vCPUs (Intel Xeon).", "revPBE+D3 single point with band energies, 3 runs (2 atoms, 9×9×9 k-mesh): from 2 s (bands at 2 k-points) to 8 s (bands at 413 k-points) on 4 vCPUs (Intel Xeon), summing to 14 s.", "s-dftd3, D3 dispersion energies at several volumes (2 atoms): 1 s on 4 vCPUs (AMD EPYC).", "Together these used 4.3 vCPU-minutes."]}}